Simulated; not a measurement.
{"formula": "Na3BeAlSi2O8", "space_group": "P2_12_12", "property": "electronic permittivity and Born charges", "method": {"name": "HSE06 perturbation theory, with the ions held, on the structure from r²SCAN", "program": "dft", "known_error": "In our tests of HSE06 on 19 crystals without moments, the electronic permittivity was typically 2% from the measured one, and at worst 35% too low."}, "notes": ["The indices and the reflectance, at normal incidence, hold well below the gap and above the vibrations, and the polarisability is by Clausius and Mossotti's relation. A single permittivity is a mean over directions, and the single index and the reflectance follow from the mean electronic permittivity. The principal indices are listed lowest first, and the birefringence is their spread.", "Tensors have x along a and y in the plane of a and b, and a Born tensor is that of the atom at its site's listed position, with a row for each direction of the field. An element's sites are numbered in the structure's order.", "The structure's stability wasn't tested in HSE06.", "The remaining notes are on the crystal's structure and ground state.", "The gap in r²SCAN is typically 20 to 30% too narrow, by our tests."], "structure": {"cell": {"a": 6.843, "b": 7.173, "c": 7.282}, "sites": [["Na", "2a", 0, 0, 0.0332], ["Na", "4c", 0.2488, 0.213, 0.6765], ["Be", "2a", 0, 0, 0.4319], ["Al", "2b", 0, 0.5, 0.9648], ["Si", "4c", 0.2359, 0.8025, 0.7402], ["O", "4c", 0.0438, 0.6975, 0.8291], ["O", "4c", 0.0822, 0.1638, 0.2928], ["O", "4c", 0.174, 0.914, 0.5573], ["O", "4c", 0.2036, 0.4607, 0.1048]], "relaxed_in": "r²SCAN", "starting_structure": "a calculated one from the Materials Project"}, "values": {"electronic_permittivity": 2.34, "refractive_index": 1.53, "principal_refractive_indices": [1.528, 1.531, 1.533], "birefringence": 0.005, "reflectance_below_the_gap": 0.044, "electronic_polarisability_Å3_per_formula_unit": 13.2, "electronic_permittivity_tensor": [[2.34, 0, 0], [0, 2.34, 0], [0, 0, 2.35]], "born_charges_e": [{"site": "Na1", "mean": 1.04, "tensor": [[1.02, -0.01, 0], [-0.02, 1.05, 0], [0, 0, 1.05]]}, {"site": "Na2", "mean": 1.07, "tensor": [[1.1, 0.05, 0], [0.05, 1.06, -0.04], [0, -0.06, 1.06]]}, {"site": "Be", "mean": 1.97, "tensor": [[1.87, 0.17, 0], [-0.08, 1.96, 0], [0, 0, 2.08]]}, {"site": "Al", "mean": 2.64, "tensor": [[2.57, 0.3, 0], [-0.18, 2.7, 0], [0, 0, 2.64]]}, {"site": "Si", "mean": 2.98, "tensor": [[2.98, -0.04, 0.2], [-0.02, 2.96, -0.11], [-0.15, 0.03, 2.99]]}, {"site": "O1", "mean": -1.73, "tensor": [[-1.81, -0.44, 0.36], [-0.39, -1.81, 0.48], [0.39, 0.45, -1.56]]}, {"site": "O2", "mean": -1.72, "tensor": [[-1.79, -0.57, 0.2], [-0.52, -1.84, 0.33], [0.28, 0.39, -1.54]]}, {"site": "O3", "mean": -1.71, "tensor": [[-1.56, 0.31, -0.48], [0.34, -1.56, 0.45], [-0.42, 0.45, -2.0]]}, {"site": "O4", "mean": -1.72, "tensor": [[-1.65, 0.23, -0.47], [0.29, -1.68, 0.49], [-0.38, 0.47, -1.83]]}]}, "ground_state": {"method": "r²SCAN", "program": "dft", "energy_above_hull_meV_per_atom": 0, "magnetic_order": "none"}, "run_times": {"this_property": ["HSE06 single point (30 atoms, 8 k-points): 23 s on 16 vCPUs (AMD EPYC).", "HSE06 DFPT permittivity and Born charges with their ground state (30 atoms, 8 k-points, further k-points of its own for the field's response): 53 s on 16 vCPUs (AMD EPYC).", "Together these used 20 vCPU-minutes."]}}